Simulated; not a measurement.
{"formula": "RbTlGeSeS2", "space_group": "C2/m", "property": "effective masses", "method": {"name": "r²SCAN+rVV10 without spin–orbit coupling or phonons, as the bare bands' conductivity masses, averaged over each edge's carriers at 300 K", "program": "The DFT code and BoltzTraP2 26.3.1", "known_error": "In our tests against HSE06 with spin–orbit coupling, r²SCAN's mean masses were 8% off for the electrons of 12 semiconductors and 13% off for the holes of nine, which were mostly too light."}, "notes": ["A carrier's mass is the harmonic mean over directions.", "The distance to the next band is the least at one k-point, among the states within 0.1 eV of the edge.", "Spin–orbit coupling on its heavy atoms can change the masses markedly.", "Coordinates of k are in the reciprocal axes of the conventional cell.", "The remaining notes are on the crystal's structure and ground state.", "The gap in r²SCAN+rVV10 is typically 20 to 30% too narrow, by our tests."], "caution": "Some of these results are doubtful; see the notes after them.", "structure": {"cell": {"a": 13.052, "b": 6.784, "c": 9.639, "beta": 124.85}, "sites": [["Rb", "4i", 0.216, 0, 0.8412], ["Tl", "4i", 0.4038, 0, 0.6113], ["Ge", "4i", 0.116, 0, 0.1867], ["Se", "4i", 0.106, 0, 0.4176], ["S", "4g", 0, 0.2468, 0], ["S", "4i", 0.3036, 0, 0.245]], "relaxed_in": "r²SCAN+rVV10", "starting_structure": "a calculated one from the Open Quantum Materials Database"}, "values": {"electron_mass_mₑ": 1.2, "electron_masses_by_direction_mₑ": {"along b": 0.78, "at 5° from [10−1]": 1.1, "at 16° from [101]": 2.8}, "electron_density_of_states_mass_mₑ": 1.9, "effective_density_of_conduction_states_at_300_K_per_cm3": 6.6e+19, "conduction_bottom_at": "near k = (0.08, 0, −0.35)", "distance_to_the_next_conduction_band_eV": 0.7, "hole_mass_mₑ": 0.94, "hole_masses_by_direction_mₑ": {"along b": 0.37, "at 4° from a": 2.8, "at 4° from the normal to the ab plane": 7.9}, "hole_density_of_states_mass_mₑ": 3.2, "effective_density_of_valence_states_at_300_K_per_cm3": 1.4e+20, "valence_top_at": "near k = (0.5, 0.47, −0.17)", "distance_to_the_next_valence_band_eV": 0.08}, "ground_state": {"method": "r²SCAN+rVV10", "program": "dft", "energy_above_hull_meV_per_atom": 0, "magnetic_order": "none"}, "notes_on_the_results": {"notes": ["HSE06 puts the conduction bottom near k = (0, 0, 0.33), so the electrons' masses may differ from these.", "HSE06 puts the valence top at zone-boundary point k = (0.5, 0.5, 0), so the holes' masses may differ from these."]}, "run_times": {"this_property": ["r²SCAN+rVV10 single point with band energies, 6 runs (12 atoms, 36 k-points): from 10 s (bands at 218 k-points) to 22 s (bands at 320 k-points) on 16 vCPUs (AMD EPYC), summing to 85 s.", "r²SCAN+rVV10 single point with band energies (12 atoms, 36 k-points, bands at 2 k-points): 12 s on 4 vCPUs (Intel Xeon).", "BoltzTraP2, band interpolation and Boltzmann transport (12 atoms, 3 bands, 744 irreducible k-points): 27 s on 4 vCPUs (AMD EPYC).", "Together these used 25 vCPU-minutes."]}}